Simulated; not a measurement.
{"material": "amorphous Zr₃₈La₂₉Hf₁₉Nb₁₄ oxide", "family": "optical oxide films and glasses", "design": {"base": "Zr", "second": "Nb", "second_percent": 14, "third": "Hf", "third_percent": 19, "fourth": "La", "fourth_percent": 29}, "nominal_atomic_percent": {"Hf": 6.5, "La": 9.91, "Nb": 4.79, "O": 65.81, "Zr": 12.99}, "method": "One cell of this glass, which learned potentials quenched from the melt and DFT then relaxed. One cell's values scatter about the glass's. Springs kept the hot anions from pairing. So fast a quench leaves more disorder than a real glass has, and the composition may really crystallise or unmix. VASP then calculated the cells in r²SCAN+rVV10 at one k-point, without spin. A cell counts as relaxed if no force is over 0.15 eV/Å. A learned potential proposes how the ions follow a strain or a field, and directions in which it slides are pinned. That can leave one cell's modulus a fifth too high. The moduli are Voigt's averages, an upper bound. Neighbours are counted within 1.32 times the cation's usual distance to its three nearest anions, and their means are over the cations. The mean bond length averages each kind of bond's median. The formation energy is from the elements' crystals and molecules, whose runs had their own cutoff and k-meshes, with no correction. The electrons' responses are plain r²SCAN's. The spectrum is of independent electrons on a finer mesh, with the empty bands raised by HSE06's shift. Tauc's line is fitted where α is 30,000 to 200,000 per cm, and no gap is given where it ends well below the cells' lowest transitions. The index is at 633 nm, from ε∞ in a finite field, with that spectrum's dispersion.", "check_against_measurements": {"summary": "Against measurements on dense films and bulk glasses of oxides and oxynitrides, this method's mean error, and its root-mean-square error in a change, were: density 1% low and 5% (45 cases); Young's modulus 18% low and 21% (29 cases); index 1% high and 3% (34 cases); dielectric constant κ 3% low and 37% (76 cases); Tauc gap 13% low and 23% (31 cases, and 1 with no value). Over amorphous materials of all sorts, they were 1% high and 2% for 50 bond lengths, and 1% high and 13% for 53 coordination numbers. No formation energy or thermal conductivity was compared.", "properties": {"density": {"bar": "met", "least_change_taken_as_resolved": "12%"}, "Young's modulus": {"bar": "missed, with an error in a change of 21% (23% among films), against a bar of 11% and 64% for predicting no change", "least_change_taken_as_resolved": "26%"}, "refractive index": {"bar": "missed, with an error in a change of 4.1% among films, against a bar of 3.5% and 19% for predicting no change", "least_change_taken_as_resolved": "7%"}, "dielectric constant κ": {"bar": "missed, with an error in a change of 37% (45% among films), against a bar of 15% and 90% for predicting no change", "least_change_taken_as_resolved": "57%"}, "Tauc gap": {"bar": "missed, with an error in a change of 23%, against a bar of 9% and 39% for predicting no change", "least_change_taken_as_resolved": "26%"}, "mean bond length": {"bar": "missed, with an error in a change of 2.7% among films, against a bar of 2% and 22% for predicting no change", "least_change_taken_as_resolved": "4%"}, "mean coordination number": {"bar": "missed, with an error in a change of 13% (15% among films), against a bar of 10% and 69% for predicting no change", "least_change_taken_as_resolved": "17%"}}}, "known_limit": "In the comparison with measurements, five of nine films with much La or Zr had a calculated κ of 1.6 to 1.8 times the measured one, though two of LaLuO₃ had a third too little. So a rise in κ that comes from adding either may not be real.", "atoms_in_the_cell": {"Hf": 6, "La": 9, "Nb": 5, "O": 64, "Zr": 13}, "density_g_per_cm3": 6.114, "youngs_modulus_gpa": 105.792, "mean_coordination": 6.606, "mean_bond_length_angstrom": 2.235, "formation_energy_ev_per_atom": -3.57, "static_dielectric_constant": 20.285, "refractive_index": 2.109, "tauc_gap_ev": 4.582, "bulk_modulus_gpa": 78.618, "shear_modulus_gpa": 41.463, "electronic_dielectric_constant": 4.294, "hse06_gap_between_levels_at_gamma_ev": 4.312, "failures": [], "structure_from_the_learned_potential": {"cubic_cell_side_angstrom": 11.104, "positions_angstrom": {"Hf": [[2.968, 8.382, 1.49], [9.278, 2.156, 4.503], [2.84, 6.264, 9.864], [1.446, 8.459, 4.482], [4.904, 3.574, 3.44], [4.023, 8.8, 7.259]], "La": [[9.604, 6.453, 4.147], [5.691, 10.258, 0.489], [2.12, 1.663, 4.875], [0.458, 5.247, 7.062], [1.54, 3.285, 9.869], [1.265, 9.369, 9.179], [4.994, 7.419, 4.338], [6.176, 0.367, 4.864], [5.251, 3.566, 10.477]], "Nb": [[8.032, 4.358, 7.149], [7.126, 6.642, 1.831], [8.513, 4.569, 10.433], [7.331, 1.801, 1.809], [7.178, 9.337, 7.61]], "O": [[3.057, 3.641, 2.869], [10.953, 3.336, 8.178], [9.071, 5.308, 8.673], [4.469, 3.19, 8.127], [7.726, 3.117, 0.269], [4.517, 2.002, 4.589], [2.85, 7.099, 3.264], [8.886, 8.648, 6.988], [9.407, 6.612, 10.704], [1.216, 8.993, 2.575], [3.215, 4.564, 10.857], [10.182, 4.171, 0.236], [2.565, 5.148, 8.028], [0.85, 5.528, 9.925], [10.418, 1.333, 6.003], [7.24, 2.291, 3.805], [0.865, 6.539, 4.951], [9.164, 2.161, 2.215], [11.078, 10.385, 7.502], [7.95, 0.367, 0.532], [6.816, 8.078, 0.535], [1.558, 7.469, 0.158], [0.558, 0.614, 9.858], [1.999, 0.448, 2.575], [0.125, 1.819, 3.537], [5.636, 2.795, 1.69], [4.877, 5.744, 9.063], [3.201, 1.569, 10.346], [7.37, 7.556, 3.425], [10.395, 8.662, 4.552], [7.972, 10.948, 6.58], [5.787, 1.27, 9.717], [2.844, 7.832, 8.537], [5.891, 9.248, 6.161], [0.582, 5.299, 2.306], [5.609, 0.795, 7.156], [4.573, 6.933, 6.615], [5.449, 8.969, 8.819], [9.288, 0.061, 4.04], [6.273, 0.289, 2.395], [1.081, 2.532, 0.942], [3.184, 8.898, 5.393], [0.914, 10.493, 4.896], [4.162, 5.017, 4.834], [2.944, 10.011, 0.262], [9.27, 1.259, 8.97], [9.906, 3.987, 4.0], [7.575, 10.448, 9.109], [3.162, 10.457, 8.03], [9.193, 5.473, 6.177], [8.138, 2.636, 6.41], [7.478, 3.482, 8.913], [2.066, 1.739, 7.526], [6.42, 4.932, 6.604], [6.925, 5.577, 10.895], [4.682, 8.939, 2.318], [1.602, 3.936, 5.294], [5.777, 5.548, 2.561], [9.984, 9.171, 9.913], [0.105, 7.435, 7.97], [10.914, 10.939, 1.012], [8.789, 5.846, 1.963], [7.418, 7.538, 8.549], [4.162, 7.403, 11.088]], "Zr": [[2.163, 5.177, 3.864], [10.821, 3.348, 2.155], [3.954, 1.203, 8.395], [9.482, 7.505, 8.799], [7.274, 1.311, 8.311], [4.331, 4.976, 7.067], [1.836, 0.634, 0.619], [5.884, 7.24, 9.904], [9.928, 10.203, 5.884], [0.038, 1.366, 7.864], [0.015, 6.165, 0.474], [9.573, 11.04, 10.478], [0.036, 10.823, 3.027]]}}, "structure_relaxed_by_dft": {"cubic_cell_side_angstrom": 11.07, "positions_angstrom": {"Hf": [[2.983, 8.347, 1.481], [9.231, 2.169, 4.496], [2.841, 6.245, 9.824], [1.466, 8.437, 4.447], [4.927, 3.532, 3.455], [4.016, 8.784, 7.221]], "La": [[9.568, 6.449, 4.135], [5.673, 10.229, 0.491], [2.107, 1.656, 4.835], [0.473, 5.24, 7.046], [1.508, 3.284, 9.848], [1.266, 9.332, 9.16], [5.017, 7.386, 4.334], [6.167, 0.347, 4.836], [5.219, 3.543, 10.451]], "Nb": [[8.017, 4.349, 7.126], [7.11, 6.609, 1.825], [8.488, 4.568, 10.405], [7.292, 1.815, 1.795], [7.151, 9.334, 7.571]], "O": [[3.055, 3.595, 2.889], [10.854, 3.339, 8.149], [9.024, 5.312, 8.644], [4.519, 3.141, 8.061], [7.683, 3.11, 0.27], [4.499, 1.96, 4.616], [2.861, 7.075, 3.241], [8.853, 8.618, 6.921], [9.359, 6.573, 10.673], [1.244, 8.979, 2.545], [3.192, 4.565, 10.845], [10.159, 4.155, 0.23], [2.571, 5.091, 8.019], [0.838, 5.532, 9.863], [10.395, 1.334, 5.978], [7.165, 2.354, 3.783], [0.871, 6.538, 4.929], [9.115, 2.181, 2.217], [11.006, 10.358, 7.509], [7.919, 0.38, 0.543], [6.81, 8.052, 0.519], [1.574, 7.459, 0.143], [0.546, 0.616, 9.854], [1.98, 0.45, 2.592], [0.09, 1.805, 3.524], [5.571, 2.77, 1.669], [4.871, 5.711, 9.035], [3.196, 1.578, 10.331], [7.362, 7.535, 3.419], [10.37, 8.693, 4.433], [7.956, 10.932, 6.577], [5.762, 1.242, 9.727], [2.833, 7.802, 8.486], [5.89, 9.197, 6.092], [0.598, 5.289, 2.293], [5.6, 0.682, 7.189], [4.543, 6.908, 6.598], [5.44, 8.955, 8.768], [9.205, 0.086, 4.035], [6.245, 0.294, 2.416], [1.082, 2.522, 0.956], [3.201, 8.894, 5.349], [0.915, 10.459, 4.902], [4.173, 4.989, 4.816], [2.97, 9.995, 0.278], [9.232, 1.257, 8.963], [9.871, 3.996, 3.992], [7.575, 10.399, 9.11], [3.114, 10.422, 7.987], [9.179, 5.473, 6.165], [8.107, 2.626, 6.366], [7.458, 3.473, 8.884], [2.049, 1.767, 7.554], [6.414, 4.931, 6.556], [6.892, 5.555, 10.88], [4.699, 8.892, 2.317], [1.602, 3.929, 5.284], [5.783, 5.493, 2.573], [9.962, 9.102, 9.914], [0.103, 7.439, 7.926], [10.859, 10.878, 1.025], [8.776, 5.807, 1.955], [7.381, 7.512, 8.471], [4.17, 7.402, 11.038]], "Zr": [[2.18, 5.155, 3.838], [10.777, 3.348, 2.153], [3.929, 1.184, 8.386], [9.439, 7.491, 8.753], [7.246, 1.312, 8.308], [4.33, 4.939, 7.034], [1.83, 0.637, 0.629], [5.883, 7.216, 9.863], [9.896, 10.18, 5.861], [0.023, 1.371, 7.845], [0.021, 6.166, 0.468], [9.533, 10.981, 10.456], [0.012, 10.768, 3.03]]}}, "run_times": ["melt and quench on the learned potential PET-MAD-S 1.6 (with VASP's single points, to correct its pressure), 6 runs (97 to 103 atoms): 4,197 to 6,895 s each on 4 vCPUs (AMD EPYC, Intel Xeon).", "r²SCAN+rVV10 relaxation in VASP, 6 runs (97 to 103 atoms): 383 to 1,221 s each on 16 vCPUs (AMD EPYC, Intel Xeon).", "r²SCAN response to a field in VASP, 4 runs (97 to 103 atoms): 2,006 to 5,385 s each on 16 vCPUs (AMD EPYC, Intel Xeon).", "r²SCAN+rVV10 force constants in VASP, 4 runs (97 to 103 atoms): 628 to 1,147 s each on 16 vCPUs (AMD EPYC, Intel Xeon).", "r²SCAN+rVV10 elastic constants in VASP, 6 runs (97 to 103 atoms): 1,454 to 3,509 s each on 16 vCPUs (AMD EPYC, Intel Xeon).", "HSE06 levels in VASP, 4 runs (97 to 103 atoms): 402 to 541 s each on 16 vCPUs (AMD EPYC, Intel Xeon).", "r²SCAN optical spectrum in VASP, 4 runs (97 to 103 atoms): 783 to 1,644 s each on 16 vCPUs (AMD EPYC, Intel Xeon).", "r²SCAN response to a field in VASP (again, by damped steps, as the Born charges had missed their sum rule) (103 atoms): 3,562 s on 16 vCPUs (Intel Xeon)."]}